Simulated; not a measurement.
{"formula": "FePO4·2H2O", "space_group": "P2_1/c", "property": "phonon spectrum", "method": {"name": "harmonic phonons by finite displacements in r²SCAN+U", "program": "The DFT code for the forces and phonopy 4.13 for the interpolation, with our own scripts for the force constants and sums", "known_error": "In our tests of r²SCAN on magnetic insulators, mostly with a U, the highest optical frequency at Γ, without any longitudinal shift, was typically 1% from the measured one and at worst 35% (17 crystals), and the entropy, which lacks the spins' part, up to 22% too low (4)."}, "notes": ["The force constants are from frozen waves at 8 distinct wavevectors, on a superlattice that is at least 10 Å across.", "The LO–TO splitting is from Born charges and ε∞ found by perturbation theory with PBEsol+U, on the crystal as relaxed in PBEsol+U, with a U of 3.5 eV on Fe, so the longitudinal modes and the highest frequency are less sure than the rest.", "The optical frequencies at Γ are without the shift of the longitudinal modes.", "The sums over the modes are given whether or not the crystal survives to each temperature, and leave out anharmonicity, thermal expansion and the spins' part.", "An instability between the calculated wavevectors could be missed, as could a weak one to a uniform strain.", "The Debye temperature is that of a Debye spectrum with the same mean frequency, and can lie far from the usual one, which rests on the sound waves.", "The dispersion's lines are in the reciprocal axes of the conventional cell, and run from Γ up to the wave that doubles the primitive cell. A point with * is interpolated, which is least sure for the lowest branches, and can make a real mode imaginary. At ζ = 0 the longitudinal modes have their shift for that direction. Only the lowest and the highest modes are listed, and … stands for the rest.", "Wavevectors q are in the reciprocal axes of the conventional cell.", "The remaining notes are on the crystal's structure and ground state.", "In our tests on oxides, the gap in r²SCAN with a U missed measured ones by 0.5 eV on average, and was about as often too wide as too narrow.", "r²SCAN+U can choose the wrong magnetic order, or give one to a crystal that really has none."], "caution": "The crystal's structure or ground state is in some doubt; see the notes after the results.", "structure": {"cell": {"a": 5.26, "b": 10.019, "c": 9.917, "beta": 119.45}, "sites": [["Fe", "4e", 0.1245, 0.1749, 0.2097], ["H", "4e", 0.0898, 0.0372, 0.7471], ["H", "4e", 0.3483, 0.1567, 0.519], ["H", "4e", 0.3618, 0.5582, 0.2958], ["H", "4e", 0.4072, 0.6846, 0.0239], ["P", "4e", 0.2625, 0.6432, 0.673], ["O", "4e", 0.0591, 0.6721, 0.7402], ["O", "4e", 0.1438, 0.7081, 0.5124], ["O", "4e", 0.1488, 0.5575, 0.2506], ["O", "4e", 0.2869, 0.0093, 0.1632], ["O", "4e", 0.4036, 0.1398, 0.4399], ["O", "4e", 0.4342, 0.2038, 0.7181]], "relaxed_in": "r²SCAN+U (U = 2.5 eV on Fe)", "starting_structure": "a measured one from the Crystallography Open Database"}, "values": {"has_imaginary_modes": false, "highest_frequency_cm-1": 3556, "optical_frequencies_at_gamma_cm-1": [51, 86, 87, 88, 96, 105, 113, 127, 127, 136, 147, 151, 154, 171, 183, 183, 187, 190, 190, 192, 196, 199, 208, 211, 213, 222, 232, 236, 241, 243, 248, 253, 256, 261, 263, 276, 276, 277, 285, 286, 291, 295, 308, 309, 326, 332, 332, 336, 347, 365, 374, 376, 377, 414, 416, 417, 429, 449, 449, 461, 461, 476, 485, 494, 495, 499, 508, 513, 526, 538, 543, 549, 551, 555, 560, 566, 568, 569, 577, 600, 627, 643, 652, 653, 654, 689, 699, 705, 727, 734, 739, 750, 765, 828, 830, 837, 839, 882, 886, 892, 895, 978, 978, 979, 982, 987, 988, 988, 993, 998, 999, 1000, 1019, 1024, 1089, 1091, 1105, 1641, 1643, 1644, 1647, 1650, 1651, 1661, 1662, 3144, 3144, 3172, 3196, 3335, 3339, 3339, 3349, 3396, 3396, 3397, 3398, 3518, 3519, 3528, 3531], "highest_longitudinal_frequency_at_gamma_cm-1": 3556, "frequencies_at_zone_boundary_cm-1": {"q = (0, 1/2, 0)": [44, 44, 63, 63, 96, 96, 106, 106, 110, 110, 120, 120, 134, 134, 157, 157, 168, 168, 180, 180, 188, 188, 192, 192, 204, 204, 214, 214, 222, 222, 229, 229, 252, 252, 255, 255, 263, 263, 271, 271, 283, 283, 298, 298, 308, 308, 324, 324, 341, 341, 349, 349, 369, 369, 379, 379, 416, 416, 421, 421, 452, 452, 460, 460, 484, 484, 493, 493, 503, 503, 520, 520, 542, 542, 549, 549, 563, 563, 568, 568, 573, 573, 625, 625, 648, 648, 654, 654, 700, 700, 710, 710, 744, 744, 759, 759, 830, 830, 838, 838, 891, 891, 897, 897, 979, 979, 979, 979, 985, 985, 993, 993, 999, 999, 1021, 1021, 1080, 1080, 1111, 1111, 1643, 1643, 1647, 1647, 1649, 1649, 1661, 1661, 3159, 3159, 3193, 3193, 3336, 3336, 3349, 3349, 3397, 3397, 3398, 3398, 3519, 3519, 3529, 3529], "q = (0, 0, 1/2)": [52, 52, 64, 64, 94, 94, 101, 101, 111, 111, 123, 123, 148, 148, 151, 151, 171, 171, 174, 174, 189, 189, 199, 199, 202, 202, 213, 213, 231, 231, 239, 239, 243, 243, 254, 254, 266, 266, 277, 277, 285, 285, 291, 291, 302, 302, 318, 318, 333, 333, 344, 344, 372, 372, 375, 375, 428, 428, 435, 435, 445, 445, 465, 465, 479, 479, 497, 497, 504, 504, 520, 520, 544, 544, 549, 549, 554, 554, 572, 572, 582, 582, 599, 599, 638, 638, 664, 664, 693, 693, 727, 727, 739, 739, 757, 757, 829, 829, 838, 838, 883, 883, 894, 894, 978, 978, 985, 985, 988, 988, 994, 994, 999, 999, 1019, 1019, 1083, 1083, 1108, 1108, 1642, 1642, 1647, 1647, 1657, 1657, 1660, 1660, 3144, 3144, 3181, 3181, 3338, 3338, 3344, 3344, 3396, 3396, 3398, 3398, 3526, 3526, 3535, 3535], "q = (1/2, 0, 0)": [61, 73, 92, 98, 107, 110, 117, 119, 124, 133, 145, 146, 154, 155, 156, 163, 164, 175, 175, 180, 183, 188, 191, 204, 205, 215, 220, 225, 227, 230, 232, 235, 249, 250, 252, 254, 259, 262, 263, 279, 280, 282, 290, 300, 313, 315, 318, 324, 330, 336, 338, 342, 361, 372, 376, 383, 412, 421, 432, 432, 448, 450, 456, 466, 489, 494, 495, 498, 503, 510, 537, 537, 539, 541, 547, 560, 569, 569, 571, 572, 587, 588, 589, 614, 636, 640, 651, 658, 714, 714, 716, 716, 722, 725, 741, 746, 832, 834, 839, 839, 886, 890, 891, 901, 973, 978, 978, 982, 983, 985, 990, 998, 1002, 1004, 1010, 1010, 1077, 1086, 1086, 1112, 1639, 1640, 1642, 1649, 1652, 1654, 1662, 1669, 3144, 3145, 3167, 3170, 3338, 3342, 3344, 3353, 3410, 3411, 3414, 3438, 3519, 3520, 3536, 3538], "q = (1/2, 1/2, 0)": [65, 65, 101, 101, 110, 110, 116, 116, 125, 125, 141, 141, 154, 154, 158, 158, 169, 169, 183, 183, 194, 194, 202, 202, 209, 209, 216, 216, 233, 233, 235, 235, 242, 242, 245, 245, 260, 260, 272, 272, 288, 288, 304, 304, 306, 306, 312, 312, 335, 335, 340, 340, 366, 366, 380, 380, 416, 416, 429, 429, 449, 449, 463, 463, 490, 490, 499, 499, 507, 507, 535, 535, 549, 549, 554, 554, 561, 561, 564, 564, 593, 593, 604, 604, 637, 637, 655, 655, 704, 704, 717, 717, 736, 736, 739, 739, 833, 833, 839, 839, 888, 888, 895, 895, 976, 976, 982, 982, 985, 985, 991, 991, 1002, 1002, 1009, 1009, 1083, 1083, 1100, 1100, 1641, 1641, 1643, 1643, 1657, 1657, 1664, 1664, 3156, 3156, 3158, 3158, 3339, 3339, 3349, 3349, 3409, 3409, 3427, 3427, 3520, 3520, 3537, 3537], "q = (1/2, 1/2, 1/2)": [77, 77, 90, 90, 103, 103, 118, 118, 133, 133, 146, 146, 150, 150, 158, 158, 167, 167, 180, 180, 183, 183, 199, 199, 207, 207, 210, 210, 230, 230, 231, 231, 251, 251, 251, 251, 269, 269, 271, 271, 292, 292, 300, 300, 316, 316, 318, 318, 329, 329, 338, 338, 366, 366, 379, 379, 412, 412, 424, 424, 449, 449, 457, 457, 490, 490, 495, 495, 505, 505, 538, 538, 550, 550, 551, 551, 565, 565, 571, 571, 593, 593, 608, 608, 645, 645, 647, 647, 708, 708, 712, 712, 740, 740, 741, 741, 835, 835, 836, 836, 889, 889, 895, 895, 978, 978, 979, 979, 990, 990, 990, 990, 1000, 1000, 1008, 1008, 1077, 1077, 1099, 1099, 1641, 1641, 1643, 1643, 1658, 1658, 1663, 1663, 3155, 3155, 3159, 3159, 3342, 3342, 3347, 3347, 3411, 3411, 3428, 3428, 3525, 3525, 3529, 3529], "q = (0, 1/2, 1/2)": [79, 79, 86, 86, 91, 91, 98, 98, 114, 114, 121, 121, 151, 151, 153, 153, 171, 171, 171, 171, 186, 186, 189, 189, 198, 198, 216, 216, 218, 218, 231, 231, 250, 250, 253, 253, 266, 266, 268, 268, 278, 278, 307, 307, 312, 312, 315, 315, 339, 339, 344, 344, 373, 373, 376, 376, 428, 428, 431, 431, 452, 452, 457, 457, 489, 489, 493, 493, 503, 503, 520, 520, 540, 540, 548, 548, 562, 562, 567, 567, 589, 589, 598, 598, 639, 639, 664, 664, 700, 700, 706, 706, 752, 752, 754, 754, 830, 830, 837, 837, 889, 889, 894, 894, 978, 978, 980, 980, 992, 992, 993, 993, 1000, 1000, 1017, 1017, 1077, 1077, 1114, 1114, 1644, 1644, 1646, 1646, 1656, 1656, 1657, 1657, 3168, 3168, 3168, 3168, 3341, 3341, 3342, 3342, 3396, 3396, 3398, 3398, 3527, 3527, 3530, 3530], "q = (1/2, 0, 1/2)": [81, 81, 88, 88, 102, 102, 118, 118, 139, 139, 142, 142, 153, 153, 159, 159, 168, 168, 172, 172, 181, 181, 187, 187, 206, 206, 215, 215, 230, 230, 240, 240, 248, 248, 255, 255, 261, 261, 275, 275, 291, 291, 306, 306, 308, 308, 326, 326, 330, 330, 336, 336, 366, 366, 378, 378, 417, 417, 422, 422, 450, 450, 456, 456, 483, 483, 498, 498, 504, 504, 539, 539, 546, 546, 555, 555, 562, 562, 575, 575, 591, 591, 606, 606, 645, 645, 649, 649, 707, 707, 721, 721, 724, 724, 747, 747, 834, 834, 837, 837, 887, 887, 897, 897, 976, 976, 982, 982, 986, 986, 995, 995, 1000, 1000, 1009, 1009, 1076, 1076, 1099, 1099, 1640, 1640, 1646, 1646, 1653, 1653, 1666, 1666, 3144, 3144, 3169, 3169, 3342, 3342, 3348, 3348, 3409, 3409, 3429, 3429, 3526, 3526, 3528, 3528]}, "dispersion_cm-1": {"(ζ, 0, 0)": {"ζ = 0": [0, 0, 0, 51, 86, 87, 88, 97, 105, 113, 127, 127, 139, 147, 151, 154, 171, "…", 3455, 3518, 3519, 3528, 3531], "ζ = 1/4*": [54, 64, 67, 99, 100, 108, 110, 114, 117, 128, 136, 137, 145, 147, 154, "…", 3447, 3518, 3520, 3532, 3536], "ζ = 1/2": [61, 73, 92, 98, 107, 110, 117, 119, 124, 133, 145, 146, 154, 155, 156, "…", 3438, 3519, 3520, 3536, 3538]}, "(0, ζ, 0)": {"ζ = 0": [0, 0, 0, 51, 86, 87, 88, 96, 105, 113, 127, 127, 136, 147, 151, 154, 171, "…", 3399, 3518, 3519, 3528, 3531], "ζ = 1/4*": [25, 34, 47, 62, 81, 94, 97, 100, 107, 112, 121, 131, 132, 135, 150, "…", 3398, 3518, 3519, 3528, 3531], "ζ = 1/2": [44, 44, 63, 63, 96, 96, 106, 106, 110, 110, 120, 120, 134, 134, 157, 157, 168, 168, 180, 180, 188, 188, 192, 192, 204, 204, 214, 214, 222, 222, "…", 3349, 3349, 3397, 3397, 3398, 3398, 3519, 3519, 3529, 3529]}, "(0, 0, ζ)": {"ζ = 0": [0, 0, 0, 51, 86, 87, 88, 98, 105, 113, 127, 127, 136, 147, 151, 154, 171, "…", 3399, 3519, 3528, 3531, 3546], "ζ = 1/4*": [29, 30, 64, 69, 80, 83, 90, 101, 101, 111, 124, 135, 141, 147, 148, "…", 3399, 3521, 3528, 3531, 3542], "ζ = 1/2": [52, 52, 64, 64, 94, 94, 101, 101, 111, 111, 123, 123, 148, 148, 151, 151, 171, 171, 174, 174, 189, 189, 199, 199, 202, 202, 213, 213, 231, 231, "…", 3344, 3344, 3396, 3396, 3398, 3398, 3526, 3526, 3535, 3535]}}, "density_of_states": {"bin_width_cm-1": 200, "percent_of_modes": [16, 22, 18, 9, 12, 5, 0, 0, 6, 0, 0, 0, 0, 0, 0, 3, 3, 5]}, "mean_frequency_cm-1": 870, "mean_frequency_by_element_cm-1": {"Fe": 251, "H": 1666, "P": 635, "O": 483}, "debye_temperature_of_the_mean_frequency_K": 1670, "widest_gap_cm-1": 1475, "branch_groups": [{"branches": 56, "range_cm-1": [0, 386], "kinetic_energy_percent": {"O": 71, "Fe": 18}}, {"branches": 8, "range_cm-1": [412, 469], "kinetic_energy_percent": {"O": 76, "Fe": 12}}, {"branches": 20, "range_cm-1": [476, 627], "kinetic_energy_percent": {"O": 57, "H": 25, "P": 15}}, {"branches": 4, "range_cm-1": [636, 664], "kinetic_energy_percent": {"H": 84, "O": 13}}, {"branches": 8, "range_cm-1": [689, 765], "kinetic_energy_percent": {"H": 86, "O": 13}}, {"branches": 4, "range_cm-1": [828, 842], "kinetic_energy_percent": {"H": 86, "O": 13}}, {"branches": 4, "range_cm-1": [882, 901], "kinetic_energy_percent": {"H": 84, "O": 15}}, {"branches": 12, "range_cm-1": [971, 1024], "kinetic_energy_percent": {"O": 68, "P": 27}}, {"branches": 4, "range_cm-1": [1066, 1117], "kinetic_energy_percent": {"O": 61, "P": 38}}, {"branches": 8, "range_cm-1": [1639, 1669], "kinetic_energy_percent": {"H": 93}}, {"branches": 4, "range_cm-1": [3144, 3201], "kinetic_energy_percent": {"H": 94}}, {"branches": 4, "range_cm-1": [3333, 3353], "kinetic_energy_percent": {"H": 94}}, {"branches": 4, "range_cm-1": [3396, 3457], "kinetic_energy_percent": {"H": 94}}, {"branches": 4, "range_cm-1": [3517, 3556], "kinetic_energy_percent": {"H": 94}}], "zero_point_energy_meV_per_atom": 161.9, "vibrational_free_energy_meV_per_atom": {"50 K": 162, "100 K": 161, "200 K": 155, "298 K": 145, "600 K": 86, "1000 K": -35}, "vibrational_entropy_J_per_K_mol_atoms": {"50 K": 0.7, "100 K": 2.8, "200 K": 7.9, "298 K": 12.6, "600 K": 24.0, "1000 K": 34.1}, "isochoric_heat_capacity_J_per_K_mol_atoms": {"50 K": 1.6, "100 K": 4.9, "200 K": 10.1, "298 K": 13.5, "600 K": 18.6, "1000 K": 21.1}, "isochoric_specific_heat_at_298_K_J_per_g_K": 0.867, "mean_on_site_force_constant_N_per_m": {"Fe": 273, "H": 251, "P": 973, "O": 414}, "rms_displacement_along_one_axis_at_298_K_Å": {"Fe": 0.077, "H": 0.169, "P": 0.072, "O": 0.107}, "rms_displacement_along_one_axis_at_0_K_Å": {"Fe": 0.041, "H": 0.138, "P": 0.04, "O": 0.063}, "rms_displacement_by_axis_at_298_K_Å": {"Fe": {"a": 0.075, "b": 0.075, "c": 0.083}, "H": {"a": 0.148, "b": 0.175, "c": 0.176}, "P": {"a": 0.071, "b": 0.07, "c": 0.077}, "O": {"a": 0.099, "b": 0.1, "c": 0.116}}}, "measured": ["Measured on FePO4(H2O)2 (amorphous): heat capacity 189.41 J/(mol K) (298 K).", "Measured on FePO4(H2O)2 (strengite, Pbca): heat capacity 43.15 cal/(mol K) (298 K).", "Measured on FePO4(H2O)2 (strengite, Pbca): standard entropy 171.3 J/(mol K) (298 K).", "Measured on FePO4(H2O)2 (strengite, Pbca): standard entropy 40.93 cal/(mol K) (298.15 K).", "Measured on FePO4(H2O)2 (phase not stated): standard entropy 40.93 cal/(mol K) (298 K)."], "ground_state": {"method": "r²SCAN+U", "program": "dft", "energy_above_hull_meV_per_atom": 0, "magnetic_order": "antiferromagnetic"}, "notes_on_the_results": {"notes": ["The zone's boundary is listed only where a wave doubles the cell. The softest mode there has 56% of its kinetic energy on O, 30% on Fe and 12% on P. O moves furthest.", "The forces are those of its calculated antiferromagnetic order at 0 K.", "The remaining notes are on the crystal's structure and ground state.", "The crystal's relaxation moved far from the starting structure."]}, "run_times": {"this_property": ["r²SCAN+U single point, 327 runs (spin-polarised): from 21 s (48 atoms, 32 k-points) to 3.0 min (96 atoms, 16 k-points) on 16 vCPUs, summing to 5.4 h.", "PBEsol+U single point, 2 runs (48 atoms, spin-polarised): 15 s (24 k-points) and 17 s (84 k-points) on 16 vCPUs.", "PBEsol+U relaxation (48 atoms, 24 k-points, spin-polarised, 8 steps): 23 s on 16 vCPUs (AMD EPYC).", "PBEsol+U single point with band energies, 3 runs (48 atoms, 84 k-points, spin-polarised): from 24 s (bands at 15 k-points) to 78 s (bands at 74 k-points) on 16 vCPUs, summing to 2.4 min.", "PBEsol+U DFPT permittivity and Born charges with their ground state (48 atoms, 45 k-points, further k-points of its own for the field's response, spin-polarised): 3.1 min on 16 vCPUs (Intel Xeon).", "phonopy, phonon spectrum and thermal properties from given force constants (48 atoms): 16 s on 4 vCPUs (AMD EPYC).", "phonopy, phonon density of states from given force constants (48 atoms): 6 s on 4 vCPUs (AMD EPYC).", "phonopy, phonon dispersion from given force constants (48 atoms): 2 s on 4 vCPUs (AMD EPYC).", "Together these used 88 vCPU-hours."]}}